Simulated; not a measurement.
{"material": "amorphous Si₆₅La₃₅ oxynitride with 65% N", "nominal_atomic_percent": {"La": 14.72, "N": 37.66, "O": 20.28, "Si": 27.34}, "how_its_cells_were_made": "The learned potential PET-MAD-S 1.6 cooled 6 melts of about 100 atoms (starting temperature 3500 to 4100 K) at 77 to 91 K/ps, with its pressure corrected to DFT's, to 45% of their starting temperature, and then to 300 K in a few ps. VASP, in r²SCAN+rVV10 without spin, then relaxed each glass's atoms and volume at 0 K. Springs kept the hot anions from pairing. So fast a quench leaves more disorder than a real glass has, and the composition may really crystallise or unmix.", "cell": "Number 1 of 6. One cell's values scatter about the glass's.", "atoms_in_the_cell": {"La": 14, "N": 36, "O": 19, "Si": 26}, "structure": {"method": "A learned potential's quench, last relaxed in r²SCAN+rVV10 by our DFT code.", "cubic_cell_side_angstrom": 10.9, "positions_angstrom": {"La": [[4.94, 3.67, 5.48], [8.39, 2.92, 6.67], [10.3, 9.17, 8.02], [3.17, 0.86, 10.77], [3.44, 6.72, 10.06], [10.55, 1.28, 1.34], [5.55, 4.57, 1.62], [8.86, 4.8, 10.62], [1.87, 6.75, 3.3], [5.95, 9.19, 2.81], [9.99, 9.45, 3.95], [0.52, 5.19, 7.13], [6.71, 6.29, 7.79], [8.86, 9.26, 0.44]], "N": [[1.85, 7.38, 0.88], [2.38, 3.33, 9.72], [5.03, 10.53, 8.29], [4.18, 2.67, 3.04], [8.08, 5.18, 2.22], [1.7, 1.48, 7.65], [9.94, 6.62, 4.2], [9.04, 5.59, 6.83], [6.35, 0.96, 3.53], [5.52, 7.96, 9.42], [6.18, 8.75, 7.0], [10.83, 3.01, 6.06], [9.06, 8.35, 6.19], [5.97, 1.51, 6.23], [7.31, 10.06, 4.88], [4.61, 2.34, 8.71], [10.56, 5.99, 1.58], [1.92, 4.35, 2.6], [0.49, 5.52, 9.8], [8.43, 0.91, 10.74], [10.83, 8.21, 10.28], [4.72, 6.12, 6.26], [2.8, 3.51, 6.67], [10.89, 3.5, 0.59], [9.53, 1.17, 4.2], [9.78, 0.63, 8.15], [1.55, 2.09, 4.37], [8.06, 2.38, 2.06], [3.28, 8.57, 6.57], [6.57, 4.03, 7.78], [7.09, 7.12, 5.07], [4.3, 7.84, 4.03], [6.92, 3.38, 10.54], [10.21, 3.6, 3.22], [7.93, 9.7, 8.96], [4.5, 10.35, 5.28]], "O": [[0.7, 0.89, 10.12], [1.99, 1.72, 1.71], [8.66, 7.95, 2.37], [4.27, 10.82, 2.15], [5.73, 1.59, 0.99], [7.7, 3.57, 4.5], [10.69, 3.12, 8.9], [8.49, 10.59, 2.39], [6.58, 9.04, 0.65], [7.7, 6.84, 10.51], [5.3, 6.83, 1.03], [0.34, 9.76, 1.55], [7.14, 1.37, 8.48], [2.42, 9.64, 10.52], [2.55, 6.42, 8.03], [1.99, 6.37, 5.6], [1.86, 9.1, 4.23], [5.32, 5.36, 3.78], [4.98, 4.93, 9.88]], "Si": [[5.37, 6.67, 4.76], [2.45, 2.72, 2.94], [6.03, 0.29, 5.08], [8.35, 0.47, 9.1], [0.84, 3.86, 10.07], [3.2, 6.83, 6.61], [5.78, 3.66, 9.22], [5.62, 1.21, 7.86], [4.63, 9.57, 6.85], [7.4, 8.69, 5.82], [0.27, 1.49, 8.67], [9.21, 6.43, 2.66], [0.32, 4.36, 2.02], [8.89, 6.68, 5.54], [3.35, 9.05, 4.86], [8.46, 3.76, 3.07], [6.28, 9.29, 8.64], [2.93, 2.76, 8.23], [0.44, 6.69, 0.13], [10.69, 2.45, 4.43], [6.28, 7.59, 10.87], [1.22, 8.93, 0.41], [1.58, 2.42, 6.12], [5.02, 1.31, 2.5], [8.08, 1.03, 3.24], [7.31, 1.99, 0.53]]}}, "density": {"method": "The volume that VASP's r²SCAN+rVV10 gave after the learned potential's quench.", "known_error": "It was 4% from the measured density (root mean square) in 45 oxide glasses and dense films.", "g_per_cm3": 4.47}, "thermal_conductivity": {"method": "Calculated by the harmonic theory of Allen and Feldman, in r²SCAN+rVV10 without spin, by our plane-wave PAW DFT code. That relaxed the cell's atoms again at its volume, to 0.003 eV/Å, and found its force constants by perturbation theory, at 500 eV and Γ. They were interpolated to 4×4×4 wavevectors, with the long-ranged forces of the Born charges. A mode's diffusivity sums its couplings to the others by the heat flux, and we gave that sum's delta function a Gaussian's standard deviation of 1.5 meV, which is four spacings of the lower half of the modes. The modes have Bose–Einstein statistics, and the structure is frozen at every temperature. Anharmonicity, the long free paths of sound waves, any electrons' heat and a film's interfaces are left out.", "known_error": "It usually reads low, and it failed its check on films. For about 55 bulk oxide glasses at room temperature, it gave a median 0.8 of the measured value, and 0.65 to 1.1 for eight in ten. About a quarter of those were measured as diffusivities, which we multiplied by our own heat capacities. For 19 oxide and nitride films the median was 0.8 too, but that range was 0.5 to 1.6, and it predicted the changes between one laboratory's films no better than assuming none. In–Zn and In–Ga–Zn oxides read 0.45 to 0.75, and no oxide of Hf or Zr could be checked. Other temperatures are nearly unchecked, and the cold values can be much lower still, as Si₃N₄'s was at 100 K.", "at_300_k_w_per_m_k": 0.685, "along_x_y_and_z_at_300_k_w_per_m_k": [0.653, 0.674, 0.728], "by_temperature_w_per_m_k": {"100 K": 0.308, "150 K": 0.443, "200 K": 0.547, "250 K": 0.625, "300 K": 0.685, "400 K": 0.767, "500 K": 0.816, "600 K": 0.848}}, "dielectric_response": {"method": "Perturbation theory in r²SCAN+rVV10 by our DFT code, on a shifted 2×2×2 mesh, with the ions' part from the harmonic modes at Γ. One soft mode can dominate that part in a cell.", "known_error": "These weren't themselves checked against measurements. In 356 oxide cells both constants were a median 2% above those of a method in VASP, whose static constant erred by about 25% against measured oxides. That one was 1.6 to 1.8 times too high for five of nine films with much La or Zr, and only 0.4 to 0.6 of the four highest measured constants, those of Nb₂O₅, SrTa₂O₆, LaLuO₃ and a bismuth borate.", "electronic_dielectric_constant": 4.28, "static_dielectric_constant": 16.2, "mean_born_charges_e": {"La": 4.06, "N": -2.6, "O": -2.29, "Si": 3.09}}, "run_times": ["r²SCAN+rVV10 relaxation, perturbation theory with a field and Allen–Feldman sums in our DFT code (95 atoms): 418 s on 16 vCPUs (AMD EPYC)."]}